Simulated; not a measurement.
{"formula": "K2AgVS4", "space_group": "Fddd", "property": "formation and cohesive energy", "units": {"formation energy": "eV per atom", "cohesive energy": "eV per atom"}, "notes": ["The measured volume is a single paper's, mostly at room temperature, and other papers' can differ from it by 1 or 2%.", "These energies are for 0 K, without zero-point motion, and without spin–orbit coupling unless their method names it.", "The starting structure is a measured one from the Crystallography Open Database, with 16 atoms in the primitive cell.", "A method without structure_from relaxed the crystal itself. Its time sums all of its runs on this crystal, with any search of magnetic orders. A method with structure_from starts from that ground state, whose runs its time leaves out, and so does one with relaxed_again_from, which then relaxes the crystal by its own method. Runs on elements and free atoms, which many crystals share, are mostly left out too. Machines differ, so like runs' times can differ severalfold. K-points are counted before symmetry."], "calculated": {"the local density approximation": [{"method": "LDA", "program": "our DFT code", "notes": ["Its PAW files were made for PBE, and in tests two programs' LDA formation energies typically differed by 0.01 eV per atom, and by 0.02 in oxides."], "values": {"formation energy": -0.982}, "volume_above_measured_percent": -10.7, "vCPU_hours": 0.073, "longest_run": "Our DFT code, LDA single point (16 atoms, 160 k-points): 13 s on 4 vCPUs (AMD EPYC)"}], "GGAs": [{"method": "BLYP", "program": "our DFT code", "values": {"formation energy": -1.07}, "volume_above_measured_percent": 13.0, "vCPU_hours": 0.086, "longest_run": "Our DFT code, BLYP single point (16 atoms, 120 k-points): 14 s on 4 vCPUs (AMD EPYC)"}, {"method": "PBE", "program": "VASP 6.6.1", "values": {"formation energy": -0.964}, "volume_above_measured_percent": 4.5}, {"method": "PBE", "program": "our DFT code", "values": {"formation energy": -0.969}, "volume_above_measured_percent": 4.6, "vCPU_hours": 0.08, "longest_run": "Our DFT code, PBE single point (16 atoms, 120 k-points): 14 s on 4 vCPUs (AMD EPYC)"}, {"method": "PBEsol", "program": "our DFT code", "values": {"formation energy": -0.955}, "volume_above_measured_percent": -3.8, "vCPU_hours": 0.076, "longest_run": "Our DFT code, PBEsol single point (16 atoms, 160 k-points): 14 s on 4 vCPUs (AMD EPYC)"}, {"method": "PBEsol", "program": "VASP 6.6.1", "values": {"formation energy": -0.953}, "volume_above_measured_percent": -3.9}, {"method": "revPBE", "program": "our DFT code", "values": {"formation energy": -0.945}, "volume_above_measured_percent": 13.4, "vCPU_hours": 0.086, "longest_run": "Our DFT code, revPBE single point with band energies (16 atoms, 20 k-points, bands at 45 k-points): 15 s on 4 vCPUs (AMD EPYC)"}, {"method": "RPBE", "program": "our DFT code", "values": {"formation energy": -0.95}, "volume_above_measured_percent": 15.1, "vCPU_hours": 0.088, "longest_run": "Our DFT code, RPBE relaxation (16 atoms, 20 k-points, 7 steps): 14 s on 4 vCPUs (AMD EPYC)"}], "GGAs with dispersion forces": [{"method": "BEEF-vdW", "program": "VASP 6.6.1", "values": {"formation energy": -0.996}, "volume_above_measured_percent": 6.5}, {"method": "optB86b-vdW", "program": "VASP 6.6.1", "values": {"formation energy": -1.011}, "volume_above_measured_percent": -3.7}, {"method": "optB88-vdW", "program": "VASP 6.6.1", "values": {"formation energy": -1.062}, "volume_above_measured_percent": -2.4}, {"method": "PBE+D3", "program": "our DFT code", "values": {"formation energy": -0.959}, "volume_above_measured_percent": -4.8, "vCPU_hours": 0.074, "longest_run": "Our DFT code, PBE+D3 single point (16 atoms, 120 k-points): 12 s on 4 vCPUs (AMD EPYC)"}, {"method": "rev-vdW-DF2", "program": "VASP 6.6.1", "values": {"formation energy": -1.004}, "volume_above_measured_percent": -3.0}, {"method": "revPBE+D3", "program": "our DFT code", "values": {"formation energy": -0.933}, "volume_above_measured_percent": -6.1, "vCPU_hours": 0.076, "longest_run": "Our DFT code, revPBE+D3 single point (16 atoms, 160 k-points): 13 s on 4 vCPUs (AMD EPYC)"}, {"method": "rVV10", "program": "VASP 6.6.1", "values": {"formation energy": -1.007}, "volume_above_measured_percent": -2.0}, {"method": "vdW-DF-cx", "program": "VASP 6.6.1", "values": {"formation energy": -0.986}, "volume_above_measured_percent": -3.5}, {"method": "vdW-DF2", "program": "VASP 6.6.1", "values": {"formation energy": -1.125}, "volume_above_measured_percent": 6.4}, {"method": "vdW-DF3-opt2", "program": "VASP 6.6.1", "values": {"formation energy": -1.004}, "volume_above_measured_percent": -4.4}], "meta-GGAs": [{"method": "LAK", "program": "VASP 6.6.1", "values": {"formation energy": -1.14}, "volume_above_measured_percent": 1.9, "notes_on_the_results": {"notes": ["Its formation energy is from bcc K (space group Im-3m), fcc Ag (space group Fm-3m), bcc V (space group Im-3m, antiferromagnetic in LAK, unlike the real metal) and orthorhombic S₈ (space group Fddd)."]}}, {"method": "MS2", "program": "VASP 6.6.1", "values": {"formation energy": -1.005}, "volume_above_measured_percent": 0.4}, {"method": "revTPSS", "program": "VASP 6.6.1", "notes": ["In our tests this functional took one or more elements, which it isn't run on, to energies that seem too low by over 0.1 eV per atom. A compound could do the same."], "values": {"formation energy": -0.945}, "volume_above_measured_percent": 1.7}, {"method": "r²SCAN", "program": "our DFT code", "values": {"formation energy": -1.118, "cohesive energy": 3.75}, "volume_above_measured_percent": 0.5, "vCPU_hours": 0.12, "longest_run": "Our DFT code, r²SCAN single point with band energies (16 atoms, 20 k-points, bands at 26 k-points): 19 s on 4 vCPUs (AMD EPYC)"}, {"method": "r²SCAN", "program": "VASP 6.6.1", "values": {"formation energy": -1.123, "cohesive energy": 3.74}, "volume_above_measured_percent": 0.8}, {"method": "r²SCAN", "program": "ABINIT 10.8.3", "values": {"formation energy": -1.118}, "volume_above_measured_percent": 0.9}, {"method": "r²SCAN+D3", "program": "our DFT code", "values": {"formation energy": -1.109}, "volume_above_measured_percent": -3.7, "vCPU_hours": 0.12, "longest_run": "Our DFT code, r²SCAN+D3 single point with band energies (16 atoms, 32 k-points, bands at 26 k-points): 24 s on 4 vCPUs (Intel Xeon)"}, {"method": "r²SCAN+D4", "program": "our DFT code", "values": {"formation energy": -1.105}, "volume_above_measured_percent": -2.0, "vCPU_hours": 0.11, "longest_run": "Our DFT code, r²SCAN+D4 single point with band energies (16 atoms, 20 k-points, bands at 22 k-points): 21 s on 4 vCPUs (Intel Xeon)"}, {"method": "r²SCAN+rVV10", "program": "our DFT code", "values": {"formation energy": -1.106, "cohesive energy": 3.89}, "volume_above_measured_percent": -3.3, "vCPU_hours": 0.33, "longest_run": "Our DFT code, r²SCAN+rVV10 single point (16 atoms, 120 k-points): 30 s on 16 vCPUs (Intel Xeon)"}, {"method": "r²SCAN-L", "program": "VASP 6.6.1", "notes": ["In our tests this functional took one or more elements, which it isn't run on, to energies that seem too low by over 0.1 eV per atom. A compound could do the same."], "values": {"formation energy": -1.09}, "volume_above_measured_percent": -0.7}, {"method": "SCAN", "program": "VASP 6.6.1", "values": {"formation energy": -1.12}, "volume_above_measured_percent": -1.3, "notes_on_the_results": {"notes": ["Its formation energy is from bcc K (space group Im-3m), fcc Ag (space group Fm-3m), bcc V (space group Im-3m, ferromagnetic in SCAN, unlike the real metal) and orthorhombic S₈ (space group Fddd)."]}}], "hybrid functionals": [{"method": "B3LYP", "program": "our DFT code", "values": {}, "volume_above_measured_percent": 9.6, "vCPU_hours": 0.44, "longest_run": "Our DFT code, B3LYP relaxation (16 atoms, 15 k-points, 6 steps): 36 s on 16 vCPUs (AMD EPYC)"}, {"method": "HSE06", "program": "our DFT code", "values": {"formation energy": -1.054}, "volume_above_measured_percent": 3.5, "vCPU_hours": 0.39, "longest_run": "Our DFT code, HSE06 single point with band energies (16 atoms, 30 k-points, bands at 1 k-point): 24 s on 16 vCPUs (AMD EPYC)", "notes_on_the_results": {"notes": ["Its formation energy is from bcc K (space group Im-3m), fcc Ag (space group Fm-3m), bcc V (space group Im-3m, ferromagnetic in the lowest state that our search found in HSE06, unlike the real metal; the moments lower it by about 35 meV per atom) and orthorhombic S₈ (space group Fddd)."]}}, {"method": "HSE06+D3", "program": "our DFT code", "values": {"formation energy": -1.04}, "volume_above_measured_percent": -7.9, "vCPU_hours": 0.6, "longest_run": "Our DFT code, r²SCAN+rVV10 single point (16 atoms, 120 k-points): 30 s on 16 vCPUs (Intel Xeon)", "notes_on_the_results": {"notes": ["Its formation energy is from bcc K (space group Im-3m), fcc Ag (space group Fm-3m), bcc V (space group Im-3m, ferromagnetic in the lowest state that our search found in HSE06+D3, unlike the real metal; the moments lower it by about 35 meV per atom) and orthorhombic S₈ (space group Fddd)."]}}, {"method": "HSEsol", "program": "our DFT code", "values": {"formation energy": -1.052}, "volume_above_measured_percent": -2.5, "vCPU_hours": 1.0, "longest_run": "Our DFT code, HSEsol relaxation (16 atoms, 15 k-points, 4 steps): 2.0 min on 16 vCPUs (AMD EPYC)", "notes_on_the_results": {"notes": ["Its formation energy is from bcc K (space group Im-3m), fcc Ag (space group Fm-3m), bcc V (space group Im-3m, ferromagnetic in the lowest state that our search found in HSEsol, unlike the real metal) and orthorhombic S₈ (space group Fddd)."]}}, {"method": "PBE0", "program": "our DFT code", "values": {}, "volume_above_measured_percent": 3.3, "vCPU_hours": 0.56, "longest_run": "Our DFT code, PBE0 relaxation (16 atoms, 15 k-points, 5 steps): 60 s on 16 vCPUs (AMD EPYC)"}, {"method": "r²SCAN0", "program": "our DFT code", "values": {}, "volume_above_measured_percent": 0.6, "vCPU_hours": 0.39, "longest_run": "Our DFT code, r²SCAN0 single point with band energies (16 atoms, 30 k-points, bands at 1 k-point): 28 s on 16 vCPUs (AMD EPYC)"}, {"method": "r²SCANh", "program": "our DFT code", "values": {}, "volume_above_measured_percent": 0.6, "vCPU_hours": 0.37, "longest_run": "Our DFT code, r²SCANh single point with band energies (16 atoms, 30 k-points, bands at 1 k-point): 26 s on 16 vCPUs (AMD EPYC)"}]}, "without_a_value": [{"methods": ["AM05 in VASP"], "why": "It ran, and gave no value of this that we count. Its report says: Elemental S couldn't be calculated in AM05, so there is no formation energy."}, {"methods": ["PBE+U in our DFT code"], "why": "It ran, and gave no value of this that we count."}, {"methods": ["OFR2 in VASP"], "why": "Our set-up doesn't run it."}]}